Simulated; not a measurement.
{"formula": "Sc2NiAl", "space_group": "Pmm2", "property": "plasma frequency and Fermi velocity", "method": {"name": "r²SCAN", "program": "The DFT code and BoltzTraP2 26.3.1", "known_error": "In our tests on 28 metals, its plasma frequencies missed the measured ones by 13% in the median and were mostly too high, most of all in the magnets Fe and FeSn, at 1.7 and 2.6 times the measured."}, "notes": ["BoltzTraP2 interpolated the bands from 462 irreducible k-points. The sums over the Fermi surface are at 300 K, without spin–orbit coupling. The plasma frequency is Drude's, unscreened. All electrons are taken to have one mean free path λ, which isn't calculated. Correlations that make electrons heavier are left out."], "caution": "The crystal's structure or ground state is in some doubt; see the notes after the results.", "values": {"plasma_frequency_eV": 3.53, "rms_fermi_velocity_1e5_m_per_s": 4.48, "resistivity_times_mean_free_path_1e-16_ohm_m2": 18.3, "lowest_plasma_frequency_eV": 2.16, "highest_plasma_frequency_eV": 4.69, "resistivity_times_mean_free_path_along_best_axis_1e-16_ohm_m2": 11.0, "resistivity_times_mean_free_path_along_worst_axis_1e-16_ohm_m2": 45.9}, "structure": {"cell": {"a": 3.259, "b": 4.531, "c": 4.801}, "sites": [["Sc", "1a", 0, 0, 0], ["Sc", "1b", 0, 0.5, 0.4476], ["Ni", "1c", 0.5, 0, 0.5704], ["Al", "1d", 0.5, 0.5, 0.9204]], "relaxed_in": "r²SCAN", "starting_structure": "a calculated one from the Alexandria database"}, "ground_state": {"method": "r²SCAN", "program": "dft", "energy_above_hull_meV_per_atom": 90, "magnetic_order": "none"}, "notes_on_the_results": {"notes": ["The plasma frequency is 4.69 eV along a, 3.27 along b and 2.16 along c, with a root mean square of 3.53. On their own k-mesh, these sums have 0.42 states per eV and atom at the Fermi level.", "The resistivity times λ is 11.0 × 10⁻¹⁶ Ω m² along a, 19.5 along b and 45.9 along c, with a harmonic mean of 18.3.", "The remaining notes are on the crystal's structure and ground state.", "Another structure of this formula, one from Alexandria in space group P4/mmm, lies 46 meV per atom below the crystal."]}, "run_times": {"this_property": ["r²SCAN single point with band energies, 3 runs (4 atoms, 576 k-points): from 11 s (bands at 462 k-points) to 34 s (bands at 320 k-points) on 4 vCPUs, summing to 61 s.", "BoltzTraP2, band interpolation and Boltzmann transport, 2 runs (4 atoms): 4 s (4 bands, 176 irreducible k-points) and 5 s (5 bands, 462 irreducible k-points) on 4 vCPUs (Intel Xeon).", "Together these used 4.7 vCPU-minutes."]}}